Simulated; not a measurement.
{"formula": "Ca2NiCu3", "space_group": "P6_3/mmc", "property": "Bader charges", "method": {"name": "r²SCAN, with Bader's analysis of the density", "program": "our DFT code", "known_error": "In our tests on over 100 crystals, our DFT code's and VASP's mean charges of an element differed by 0.01 e in the median, and by about 0.3 e at most, in perchlorates, where our DFT code's match a calculation with all the electrons."}, "notes": ["A Bader charge is not an oxidation state: in a salt it's usually smaller, and in an alloy it also counts how the atoms share the space.", "Our own script averages the atoms' charges, and gives any maximum of the density on a bond between two like atoms of a non-metal or metalloid to those atoms.", "Electrons between the atoms, as in an electride, count as an atom's unless the density has a maximum there."], "values": {"mean_charges_e": {"Ca": 1.27, "Ni": -0.75, "Cu": -0.6}, "mean_basin_volumes_Å3": {"Ca": 13.4, "Ni": 18.4, "Cu": 18.0}}, "structure": {"cell": {"a": 5.17, "c": 8.571}, "sites": [["Ca", "4f", "1/3", "2/3", 0.0592], ["Ni", "2a", 0, 0, 0], ["Cu", "6h", 0.838, 0.676, 0.25]], "relaxed_in": "r²SCAN", "starting_structure": "a calculated one from the Alexandria database"}, "ground_state": {"method": "r²SCAN", "program": "our DFT code", "energy_above_hull_meV_per_atom": 36, "magnetic_order": "none"}, "run_times": {"this_property": ["Our DFT code, r²SCAN single point with Bader charges (12 atoms, 600 k-points): 36 s on 4 vCPUs (AMD EPYC)."]}}